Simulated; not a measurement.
{"formula": "Mn2Ga", "space_group": "I4/mmm", "property": "magnetic moments under pressure", "method": {"name": "r²SCAN, from cells of slightly less and more volume with the shape and atoms relaxed, at 0 K", "program": "dft", "known_error": "In our tests of r²SCAN on three strongly magnetic metals, the net moment's fall with pressure was within 12% of the measured one in two of them, but three times too small in YFe₂, and in 29 crystals whose d ln m/d ln V was 1 or more, another meta-GGA found no magnetic order in half, and typically differed by a factor of two in the rest."}, "notes": ["Those differ slightly, which adds to the error of any difference between the runs, and can by itself fail a check.", "The remaining notes are on the crystal's structure and ground state.", "r²SCAN can give a metal moments that are too large, or that the real one lacks, and can choose the wrong order.", "r²SCAN's large moments on Mn made several metals' volumes over 5% too large in our tests."], "caution": "Some of these results are doubtful; see the notes after them.", "values": {"log_moment_slope_with_log_volume": null, "hydrostatic_bulk_modulus_GPa": null}, "structure": {"cell": {"a": 2.868, "c": 10.588}, "sites": [["Mn", "4e", 0, 0, 0.3333], ["Ga", "2a", 0, 0, 0]], "relaxed_in": "r²SCAN", "starting_structure": "a calculated one from the Alexandria database"}, "ground_state": {"method": "r²SCAN", "program": "dft", "energy_above_hull_meV_per_atom": 51, "magnetic_order": "antiferromagnetic"}, "notes_on_the_results": {"notes": ["Under pressure the stress doesn't follow the strain smoothly, as happens near a transition, so the numbers that follow may be far off, and don't count as results. With 2% less and more volume (steps of 0.02 in ln V), and the shape and atoms relaxed, in the same magnetic order, the pressure changes by +0.73 and −1.40 GPa, which is a bulk modulus of 53.2 GPa. Each 1% of volume changes a by 0.16% and c by 0.69%. The integral of the spin density's size, which is 2.63 μB per atom, changes by −2.52% when squeezed and by +1.75% when stretched, so d ln m/d ln V is 1.07.", "Its elastic constants didn't settle whether the structure is mechanically stable, and these results are for it with its symmetry kept.", "The remaining notes are on the crystal's structure and ground state.", "Another structure of this formula, one built by analogy with a form of Ni₂Ga, in space group P3m1, lies 34 meV per atom below the crystal."]}, "run_times": {"this_property": ["r²SCAN relaxation in a fixed cell, 5 runs (3 atoms, 6,561 k-points, spin-polarised): from 14 s (1 step) to 25 s (2 steps) on 16 vCPUs (AMD EPYC), summing to 93 s.", "r²SCAN relaxation in a fixed cell, 2 runs (3 atoms, 6,561 k-points, spin-polarised): 81 s (3 steps) and 93 s (4 steps) on 16 vCPUs (AMD EPYC).", "Together these used 71 vCPU-minutes."]}}